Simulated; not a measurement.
{"formula": "Cs2ZrCl8", "space_group": "C2/m", "property": "relaxed structure and formation energy", "method": {"name": "r²SCAN+rVV10", "program": "dft"}, "notes": ["The hull is built from a list of measured and predicted phases of these elements, in the same method. Most of those were relaxed by a learned potential and then loosely by DFT, which in a few left the potential's cell as it was.", "In our tests the cohesive energies of 22 transition metals missed by 0.4 eV per atom on average, and a compound carries its elements' errors in proportion.", "A label such as Cl1 counts that element's sites, in the structure's order.", "The formation energy is relative to bcc Cs, ω-Zr (lower in r²SCAN+rVV10 than its usual form) and Cl₂ molecules.", "Our list of phases has no other structure of this formula, so none was compared.", "The gap of a halide in r²SCAN+rVV10 is typically 25 to 35% too narrow, by our tests."], "caution": "Some of these results are doubtful; see the notes after them.", "values": {"formation_energy_eV_per_atom": -1.952, "energy_above_hull_meV_per_atom": 50, "cohesive_energy_eV_per_atom": 3.59, "band_gap_eV": 3.06, "gap_is_direct": false, "least_direct_gap_eV": 3.1, "density_g_per_cm3": 2.95, "volume_Å3_per_atom": 32.75, "magnetic_order": "none", "dimensions_of_bonding": 3, "is_polar": false, "nearest_neighbours_Å": {"Cl–Cl": 2.03, "Zr–Cl": 2.45, "Cs–Cl": 3.44}, "neighbours": {"Cs": "12 Cl at 3.44 to 4.22 Å", "Zr": "6 Cl (4 at 2.45 and 2 at 2.51 Å) [ZrCl₆ octahedron]", "Cl1": "1 Zr at 2.51 Å and 3 Cs (1 at 3.56 and 2 at 3.69 Å)", "Cl2": "1 Cl at 2.03 Å and 3 Cs (1 at 3.74 and 2 at 4.18 Å)", "Cl3": "1 Zr at 2.45 Å and 3 Cs (1 at 3.44, 1 at 3.56 and 1 at 4.22 Å)"}, "lowest_mixture_of_other_formulas": [{"formula": "Cs2ZrCl6", "space_group": "Fm-3m", "share_of_atoms": 0.818, "formation_energy_eV_per_atom": -2.402, "structure_is_from": "the Materials Project"}, {"formula": "Cl2", "space_group": "Cmce", "share_of_atoms": 0.182, "formation_energy_eV_per_atom": -0.207, "structure_is_from": "the Materials Project"}], "energy_above_that_mixture_meV_per_atom": 50}, "structure": {"cell": {"a": 16.668, "b": 7.099, "c": 8.647, "beta": 135.23}, "sites": [["Cs", "4i", 0.2649, 0, 0.7903], ["Zr", "2a", 0, 0, 0], ["Cl", "4i", 0.1661, 0, 0.0439], ["Cl", "4i", 0.4136, 0, 0.3763], ["Cl", "8j", 0.0878, 0.2445, 0.2815]], "relaxed_in": "r²SCAN+rVV10", "before_relaxation": {"source": "a guess, made by putting other elements into a known structure and scaling its cell", "space_group": "C2/m", "cell": {"a": 13.674, "b": 9.295, "c": 8.062, "beta": 121.11}, "sites": [["Cs", "4i", 0.2639, 0, 0.6671], ["Zr", "2a", 0, 0, 0], ["Cl", "4i", 0.1889, 0, 0.0059], ["Cl", "4i", 0.4175, 0, 0.3764], ["Cl", "8j", 0.078, 0.1937, 0.2629]]}}, "notes_on_the_results": {"notes": ["DFT reaches this structure both by itself and after a learned potential has taken the relaxation's first steps. No distortion of lower symmetry was looked for, except any that an order of spins or orbitals brings, so the crystal may be unstable against one.", "The crystal's relaxation moved far from the starting structure.", "No moments survive from a start with parallel spins.", "The band gap is indirect, from the zone-boundary point k = (1, 0, 0) to the zone-boundary point k = (1, 0, −0.5). The least direct gap lies at the zone-boundary point k = (0, 0, 0.5). Here k is in the reciprocal axes of the conventional cell."], "on_the_method": {"known_error": "On compounds with a large volume per atom in our tests, it missed measured formation enthalpies by 0.06 eV per atom and volumes by 1.7% on average. Its competing phases and elements may have used any of our builds. Put on one zero, their energies agreed within 0.13 meV per atom in nine of ten, but about one magnetic run in fifty ended in another state."}}, "run_times": {"relaxation_and_ground_state": ["The learned potential PET-MAD, first guess at the structure, which DFT may not use (11 atoms): 16 s on 4 vCPUs (AMD EPYC).", "r²SCAN+rVV10 single point, 2 runs (11 atoms, spin-polarised): 21 s (24 k-points) and 24 s (30 k-points) on 4 vCPUs (Intel Xeon).", "r²SCAN+rVV10 single point (11 atoms, 120 k-points): 8 s on 16 vCPUs (Intel Xeon).", "r²SCAN+rVV10 relaxation, 2 runs (11 atoms): 3 s (3×3×3 k-mesh, 2 steps) and 9 s (30 k-points, 7 steps) on 16 vCPUs.", "r²SCAN+rVV10 relaxation (11 atoms, 16 k-points, 14 steps): 36 s on 4 vCPUs (Intel Xeon).", "r²SCAN+rVV10 single point with band energies, 2 runs (11 atoms, 30 k-points): 9 s (bands at 61 k-points) and 10 s (bands at 52 k-points) on 16 vCPUs (Intel Xeon).", "r²SCAN+rVV10 single point with band energies, 2 runs (11 atoms, 30 k-points, bands at 15 k-points): 8 to 9 s each on 4 vCPUs (Intel Xeon).", "Together these used 18 vCPU-minutes."]}}